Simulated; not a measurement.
{"formula": "Ca5Mn8O13", "space_group": "R3m", "property": "magnetic ground state among collinear orders", "method": {"name": "r²SCAN+U (U = 1.7 eV on Mn)", "program": "dft", "known_error": "On oxides and halides with a U in our tests, it told rightly whether a magnet has a net moment or is an antiferromagnet in 158 of 184, missed measured ordered moments by 0.3 μB on average, and gave an order to 10 of 11 that really have none. Its competing phases and elements may have used any of our builds. Put on one zero, their energies agreed within 0.13 meV per atom in nine of ten, but about one magnetic run in fifty ended in another state."}, "notes": ["The moments are spins alone, and a site's is that within a sphere whose radius is about 0.4 of its atom's shortest bond.", "A label such as Mn1 counts that element's sites, in the structure's order.", "In our tests on oxides of divalent Mn or Ni, the gap in r²SCAN with a U was mostly too narrow, by up to 1.8 eV."], "caution": "Some of these results are doubtful; see the notes after them.", "structure": {"cell": {"a": 3.256, "c": 101.618}, "sites": [["Ca", "3a", 0, 0, 0], ["Ca", "3a", 0, 0, 0.0764], ["Ca", "3a", 0, 0, 0.1564], ["Ca", "3a", 0, 0, 0.4618], ["Ca", "3a", 0, 0, 0.8509], ["Mn", "3a", 0, 0, 0.2345], ["Mn", "3a", 0, 0, 0.3073], ["Mn", "3a", 0, 0, 0.3836], ["Mn", "3a", 0, 0, 0.5436], ["Mn", "3a", 0, 0, 0.6164], ["Mn", "3a", 0, 0, 0.6927], ["Mn", "3a", 0, 0, 0.7691], ["Mn", "3a", 0, 0, 0.9254], ["O", "3a", 0, 0, 0.0382], ["O", "3a", 0, 0, 0.1148], ["O", "3a", 0, 0, 0.1979], ["O", "3a", 0, 0, 0.2709], ["O", "3a", 0, 0, 0.347], ["O", "3a", 0, 0, 0.4234], ["O", "3a", 0, 0, 0.5036], ["O", "3a", 0, 0, 0.58], ["O", "3a", 0, 0, 0.653], ["O", "3a", 0, 0, 0.7293], ["O", "3a", 0, 0, 0.8091], ["O", "3a", 0, 0, 0.8891], ["O", "3a", 0, 0, 0.9618]], "relaxed_in": "r²SCAN+U (U = 1.7 eV on Mn)", "starting_structure": "a calculated one from the Materials Project"}, "values": {"magnetic_order": "ferrimagnetic", "kind_of_order_is_decided_in_this_method": false, "net_moment_μB_per_formula_unit": 0.0, "site_moments_μB": {"Mn1": 4.28, "Mn2": -4.29, "Mn3": -4.29, "Mn4": -4.29, "Mn5": 4.28, "Mn6": 4.29, "Mn7": 4.31, "Mn8": -4.28, "O2": 0.1, "O3": -0.1, "O5": 0.1, "O6": 0.1, "O9": -0.1, "O10": -0.1}, "list_of_orders": [{"order": "the ground state's order (spins opposed in all of the Mn1–Mn8 pairs at 3.14 Å, all at 4.52 Å, all of the Mn5–Mn8 pairs at 4.52 Å, all of the Mn1–Mn4 pairs at 4.52 Å, all of the Mn2–Mn6 pairs at 5.62 Å, all of the Mn3–Mn7 pairs at 5.62 Å and all of the Mn4–Mn7 pairs at 11.12 Å)", "energy_meV_per_magnetic_atom": -42}, {"order": "spins opposed in all of the Mn1–Mn8 pairs at 3.14 Å, all at 4.52 Å, all of the Mn5–Mn8 pairs at 4.52 Å, all of the Mn1–Mn4 pairs at 4.52 Å, all of the Mn2–Mn6 pairs at 5.62 Å, all of the Mn3–Mn7 pairs at 5.62 Å and none of the Mn4–Mn7 pairs at 11.12 Å", "energy_meV_per_magnetic_atom": -42}, {"order": "spins opposed in all of the Mn1–Mn8 pairs at 3.14 Å, all at 4.52 Å, all of the Mn5–Mn8 pairs at 4.52 Å, all of the Mn1–Mn4 pairs at 4.52 Å, none of the Mn2–Mn6 pairs at 5.62 Å, all of the Mn3–Mn7 pairs at 5.62 Å and none of the Mn4–Mn7 pairs at 11.12 Å", "energy_meV_per_magnetic_atom": -42}, {"order": "parallel spins", "energy_meV_per_magnetic_atom": 0}]}, "ground_state": {"method": "r²SCAN+U", "program": "dft", "energy_above_hull_meV_per_atom": 24}, "notes_on_the_results": {"notes": ["By their coarse meshes of k-points, the list's energies can be several meV off.", "The magnetic order is undecided, since the lowest states are too close to rank with confidence. One of them has a net moment of 10.0 μB per formula unit, and the values are for another. Its opposed Mn moments are equal, as in an antiferromagnet, and it counts as ferrimagnetic only because no symmetry relates their sites. Spins are opposed in all of the Mn3–Mn6 pairs at 3.10 Å and in all of the Mn1–Mn4 pairs at 3.10 Å. The pairs that O bridges at over 140° are Mn–O–Mn at 4.49 Å (180°), all opposed.", "This is the lowest state found from 54 collinear starts. The list's distances and energies, per Mn, are from rougher runs with fewer k-points, on the structure relaxed from parallel spins. With the two compared states relaxed and with the full k-points, this state lies 46 meV per Mn below parallel spins. The list leaves out further states, from −42 up."]}}